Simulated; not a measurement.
{"material": "amorphous SiO₂/largely crystalline HfO₂ with an oxide layer of 75% Ta and 25% Ce", "family": "dipole layers between amorphous silica and largely crystalline hafnia", "design": {"dopant": "Ce", "codopant": "Ta", "share": 75}, "added_cations_1e14_per_cm2": {"Ce": 1.81, "Ta": 5.44}, "method": "Learned potentials made this structure. NEP89 quenched the two films, and PET-MAD relaxed them, and then, with every mass set to 25 u, melted the middle of the stack at 5000 K, held it at 3200 K for 4.5 ps, cooled it to 1400 K in 9 ps and then to 100 K, and relaxed it. r²SCAN at 500 eV (PAW, Γ point, dipole correction) then relaxed it for up to 12 steps, towards 0.12 eV/Å. Atoms tagged 0 stayed where the potentials put them, and those tagged 2 moved as one body. The undoped stacks' and crystalline oxides' values were calculated beforehand in the DFT code, with the same PAW files. A threshold shift is the vacuum step of a blank, which is the same stack with a layer of HfO₂, less this stack's.", "check_against_measurements": "This method missed its check: for six elements, differences between mean shifts were 0.32 V off, where 0.25 was allowed and predicting no change gives 0.44. That supports a large change's direction, and not its size. The other quantities are unchecked. No measured shift was compared for Ce.", "limits": "There is no silicon channel, gate metal or fixed charge, and the layer was put at the interface by hand. The potentials have no explicit long-range electrostatics. PET-MAD's energies favour large dipoles more than r²SCAN's do, so it probably exaggerates differences between layers. The slab's free faces can set its gap. The melt's height is fixed by an assumed volume for each oxide, which the added thickness mostly repeats.", "note": "This is one small glass. Its step scatters from glass to glass by 0.6 to 1.2 V, depending on the layer, so only the mean of many is a prediction. A state's shares are as the DFT code divides it among the atoms, and another division would give other shares.", "zero_of_the_shifts": "The blank only adds HfO₂ to HfO₂, which should shift nothing, yet its vacuum step lies 0.26 ± 0.05 V from that of the stack with no layer, for an unknown cause. So the zero of these shifts is unsure by about that much, and those from the blank were mostly more negative than the measured ones.", "threshold_shift_of_all_cells_V": {"mean": -0.377, "standard_error": 0.063, "cells": 125, "mean_from_the_stack_with_no_layer": -0.113}, "r2SCAN": {"vacuum_step_hafnia_less_silica_eV": -1.665, "slab_gap_eV": 1.812, "highest_filled_state_shares": {"O": 0.95, "Si": 0.0, "Hf": 0.04, "Ta": 0.0, "Ce": 0.0}, "lowest_empty_state_shares": {"O": 0.04, "Si": 0.0, "Hf": 0.0, "Ta": 0.0, "Ce": 0.96}, "threshold_shift_V": 0.242, "largest_force_left_eV_per_angstrom": 0.082, "dopants": {"Ce": {"effective_coordination_number": 5.24, "oxygen_bond_angstrom": 2.25, "share_of_its_oxygens_on_Si": 0.55, "share_of_its_oxygens_on_Hf": 0.09}, "Ta": {"effective_coordination_number": 4.79, "oxygen_bond_angstrom": 1.923, "share_of_its_oxygens_on_Si": 0.26, "share_of_its_oxygens_on_Hf": 0.35}}, "Si_O_Si_bridges": 40, "oxygens_on_one_Si": 16, "O_O_bonds": 0}, "structure_from_the_learned_potentials": {"cell_angstrom": [10.5, 10.5, 30.0], "elements": "O O Si O O O O O O Si Si O Si Si Si O O O Si O O O Si O O O Si Si O O Si O O O Si O Si O O Si O O O O O Si O Si O Si Si O O Si Si Si O O O O O Si O O O O Si Si O O O O Hf Hf O Hf O O Hf O Hf O O Hf Hf O Hf O Hf O O O O O O Hf O O O O O Hf O Hf O O Hf Hf O O Hf O O O O O O O O O Hf O O O O Hf O O Hf Hf Hf O O Hf O Hf Hf O O O O O Hf O O O O O Ta Ce O O Ce O O O Ta Ta Ta O O O O O O O O O Ta O Ta", "tags": "100001000111110101000100000111101001000111011101100111001001000100101010111212121111222121222211111122111121212122212122121122121111222222221122111111111111111111111111111", "positions_angstrom": [[5.235, 4.183, 10.274], [2.27, 1.735, 8.516], [4.449, 5.534, 6.318], [8.019, 7.15, 5.326], [8.524, 3.012, 6.55], [2.689, 4.51, 9.911], [5.318, 6.712, 5.578], [0.569, 9.319, 8.766], [6.514, 10.289, 7.816], [2.861, 0.835, 9.72], [3.77, 3.653, 10.784], [5.698, 8.443, 9.775], [0.472, 10.095, 17.384], [9.787, 9.362, 12.736], [6.81, 8.898, 8.634], [2.885, 2.358, 16.586], [5.598, 1.404, 5.953], [8.312, 9.061, 9.261], [6.651, 0.181, 6.218], [6.735, 7.722, 7.524], [9.37, 0.597, 7.97], [6.745, 2.239, 17.311], [8.494, 4.187, 7.663], [1.124, 5.967, 8.441], [9.398, 8.479, 7.017], [2.342, 7.92, 7.295], [1.857, 1.486, 6.928], [9.607, 3.409, 10.3], [1.816, 0.321, 10.852], [3.687, 4.228, 12.297], [4.163, 9.929, 13.104], [7.057, 4.287, 8.363], [3.325, 0.79, 13.398], [2.818, 5.676, 6.224], [5.484, 4.293, 8.708], [0.326, 6.215, 13.92], [4.62, 2.615, 6.451], [8.17, 0.663, 5.781], [8.886, 5.684, 7.247], [4.395, 7.956, 10.692], [3.694, 2.018, 10.551], [4.699, 6.781, 11.786], [1.88, 10.378, 6.696], [2.711, 7.698, 17.041], [9.876, 0.294, 11.865], [2.046, 6.019, 9.855], [4.791, 5.529, 7.914], [4.224, 5.67, 12.908], [3.559, 8.879, 14.189], [1.972, 9.331, 7.93], [1.638, 6.504, 6.975], [4.024, 9.296, 11.585], [1.483, 10.12, 16.134], [0.675, 1.248, 11.458], [9.27, 1.555, 6.646], [6.573, 7.714, 5.904], [1.173, 6.266, 11.19], [0.367, 1.914, 6.369], [4.869, 4.063, 5.719], [5.747, 10.16, 13.415], [4.868, 2.918, 8.052], [9.285, 6.987, 6.364], [3.149, 9.836, 8.922], [9.537, 4.921, 10.874], [9.59, 3.572, 8.691], [6.321, 9.27, 5.431], [6.959, 9.553, 14.292], [9.541, 9.507, 8.273], [8.566, 2.625, 11.305], [3.066, 2.214, 6.131], [3.179, 7.234, 9.832], [0.346, 6.641, 5.973], [4.776, 4.212, 20.551], [8.534, 4.296, 20.592], [10.192, 0.466, 21.007], [3.152, 0.641, 23.137], [3.26, 5.077, 17.826], [8.402, 9.733, 22.658], [4.739, 9.442, 20.429], [6.651, 7.328, 24.671], [10.075, 1.704, 19.339], [8.38, 0.37, 19.191], [9.993, 5.698, 20.906], [7.243, 4.201, 17.51], [10.152, 5.888, 23.148], [3.148, 4.514, 24.622], [8.405, 3.224, 24.244], [5.169, 0.14, 18.982], [4.903, 8.476, 24.242], [6.779, 5.592, 21.063], [1.403, 7.005, 22.856], [4.901, 1.759, 22.851], [4.902, 7.007, 22.853], [3.15, 9.765, 24.605], [7.555, 2.22, 14.169], [8.285, 9.423, 20.576], [0.942, 3.296, 18.571], [3.155, 0.194, 21.061], [6.495, 8.316, 20.82], [10.245, 8.421, 20.457], [10.15, 7.327, 24.671], [3.152, 5.888, 23.148], [4.898, 7.577, 18.913], [1.5, 4.433, 20.49], [0.702, 5.575, 16.724], [8.388, 5.536, 18.797], [6.651, 5.891, 23.145], [6.645, 1.421, 19.298], [10.156, 2.074, 24.665], [6.678, 0.298, 21.066], [8.402, 8.478, 24.243], [1.354, 6.18, 19.25], [8.407, 4.483, 22.665], [1.406, 1.758, 22.846], [1.398, 9.73, 22.658], [8.319, 9.482, 13.41], [6.654, 9.77, 24.614], [9.884, 0.858, 17.226], [4.907, 9.731, 22.659], [10.157, 4.517, 24.622], [1.429, 9.708, 20.579], [3.152, 2.071, 24.671], [3.097, 3.233, 20.297], [8.168, 8.042, 19.01], [4.898, 4.481, 22.666], [4.901, 3.224, 24.246], [10.29, 3.161, 20.795], [6.652, 4.517, 24.616], [8.274, 1.501, 15.998], [6.652, 6.791, 19.457], [10.004, 7.085, 18.972], [2.816, 8.411, 19.921], [8.401, 7.007, 22.854], [10.154, 0.639, 23.138], [6.652, 2.077, 24.667], [1.402, 8.474, 24.243], [6.652, 0.642, 23.14], [3.154, 7.325, 24.674], [10.151, 9.768, 24.613], [8.403, 1.758, 22.852], [8.876, 3.643, 16.297], [6.343, 2.94, 20.558], [1.405, 3.223, 24.244], [1.402, 4.479, 22.663], [0.019, 8.559, 17.673], [1.07, 3.535, 15.374], [9.852, 1.311, 14.655], [5.612, 5.365, 13.68], [7.033, 6.27, 14.532], [1.786, 1.361, 14.764], [8.729, 6.247, 15.58], [0.58, 9.218, 13.69], [1.954, 7.797, 14.851], [0.402, 2.432, 10.399], [3.103, 6.236, 13.928], [5.759, 4.919, 18.833], [10.062, 4.951, 15.365], [9.972, 6.222, 12.196], [9.08, 2.332, 13.168], [8.173, 6.26, 12.998], [6.482, 5.32, 16.135], [9.75, 8.05, 11.764], [9.558, 4.068, 13.577], [7.299, 10.342, 15.648], [8.444, 2.932, 19.056], [3.265, 5.68, 20.961], [1.088, 0.208, 18.819], [6.501, 8.031, 14.701], [1.975, 3.855, 17.095], [0.846, 2.084, 12.826], [3.102, 6.89, 18.572]]}, "structure_after_r2SCAN": {"cell_angstrom": [10.5, 10.5, 30.0], "elements": "O O Si O O O O O O Si Si O Si Si Si O O O Si O O O Si O O O Si Si O O Si O O O Si O Si O O Si O O O O O Si O Si O Si Si O O Si Si Si O O O O O Si O O O O Si Si O O O O Hf Hf O Hf O O Hf O Hf O O Hf Hf O Hf O Hf O O O O O O Hf O O O O O Hf O Hf O O Hf Hf O O Hf O O O O O O O O O Hf O O O O Hf O O Hf Hf Hf O O Hf O Hf Hf O O O O O Hf O O O O O Ta Ce O O Ce O O O Ta Ta Ta O O O O O O O O O Ta O Ta", "tags": "100001000111110101000100000111101001000111011101100111001001000100101010111212121111222121222211111122111121212122212122121122121111222222221122111111111111111111111111111", "positions_angstrom": [[5.25, 4.168, 10.275], [2.27, 1.735, 8.516], [4.449, 5.534, 6.318], [8.019, 7.15, 5.326], [8.524, 3.012, 6.55], [2.709, 4.464, 9.885], [5.318, 6.712, 5.578], [0.569, 9.319, 8.766], [6.514, 10.289, 7.816], [2.876, 0.824, 9.701], [3.79, 3.615, 10.769], [5.723, 8.408, 9.777], [0.642, 9.872, 17.342], [9.844, 9.241, 12.714], [6.81, 8.898, 8.634], [3.045, 2.168, 16.455], [5.598, 1.404, 5.953], [8.313, 9.066, 9.261], [6.651, 0.181, 6.218], [6.735, 7.722, 7.524], [9.37, 0.597, 7.97], [6.931, 2.023, 17.307], [8.494, 4.187, 7.663], [1.124, 5.967, 8.441], [9.398, 8.479, 7.017], [2.342, 7.92, 7.295], [1.857, 1.486, 6.928], [9.616, 3.32, 10.287], [1.867, 0.266, 10.848], [3.705, 4.176, 12.287], [4.25, 9.809, 13.098], [7.057, 4.287, 8.363], [3.452, 0.702, 13.342], [2.818, 5.676, 6.224], [5.484, 4.293, 8.708], [0.43, 6.049, 13.892], [4.62, 2.615, 6.451], [8.17, 0.663, 5.781], [8.886, 5.684, 7.247], [4.44, 7.879, 10.683], [3.725, 1.985, 10.533], [4.746, 6.698, 11.772], [1.88, 10.378, 6.696], [2.927, 7.496, 17.043], [9.916, 0.191, 11.866], [2.088, 5.98, 9.826], [4.791, 5.529, 7.914], [4.304, 5.588, 12.9], [3.58, 8.81, 14.19], [1.972, 9.331, 7.93], [1.638, 6.504, 6.975], [4.067, 9.197, 11.591], [1.633, 9.908, 16.079], [0.701, 1.161, 11.428], [9.27, 1.555, 6.646], [6.573, 7.714, 5.904], [1.258, 6.226, 11.189], [0.367, 1.914, 6.369], [4.869, 4.063, 5.719], [5.837, 9.967, 13.435], [4.868, 2.918, 8.052], [9.285, 6.987, 6.364], [3.149, 9.836, 8.922], [9.62, 4.813, 10.912], [9.59, 3.572, 8.691], [6.321, 9.27, 5.431], [7.046, 9.361, 14.317], [9.541, 9.507, 8.273], [8.582, 2.53, 11.293], [3.066, 2.214, 6.131], [3.229, 7.18, 9.806], [0.346, 6.641, 5.973], [4.996, 3.983, 20.517], [8.767, 4.07, 20.558], [10.415, 0.234, 20.97], [3.381, 0.384, 23.101], [3.443, 4.855, 17.76], [8.631, 9.476, 22.622], [4.957, 9.186, 20.394], [6.88, 7.071, 24.636], [10.279, 1.472, 19.301], [8.598, 0.124, 19.15], [10.214, 5.468, 20.87], [7.412, 3.983, 17.491], [10.381, 5.632, 23.112], [3.377, 4.258, 24.586], [8.634, 2.967, 24.209], [5.396, -0.139, 18.939], [5.132, 8.219, 24.206], [6.999, 5.34, 21.028], [1.632, 6.748, 22.82], [5.13, 1.503, 22.815], [5.131, 6.75, 22.818], [3.379, 9.508, 24.569], [7.635, 2.01, 14.178], [8.515, 9.186, 20.542], [1.151, 3.059, 18.5], [3.384, -0.053, 21.019], [6.73, 8.072, 20.811], [10.481, 8.192, 20.394], [10.379, 7.07, 24.635], [3.381, 5.631, 23.112], [5.108, 7.367, 18.926], [1.728, 4.193, 20.446], [0.893, 5.382, 16.642], [8.594, 5.294, 18.765], [6.88, 5.634, 23.109], [6.851, 1.161, 19.267], [10.385, 1.818, 24.629], [6.905, 0.052, 21.029], [8.631, 8.222, 24.207], [1.565, 5.941, 19.205], [8.636, 4.226, 22.629], [1.635, 1.502, 22.81], [1.626, 9.474, 22.622], [8.386, 9.327, 13.408], [6.883, 9.514, 24.578], [10.062, 0.635, 17.175], [5.136, 9.475, 22.623], [10.386, 4.26, 24.586], [1.652, 9.483, 20.544], [3.381, 1.814, 24.636], [3.311, 3.002, 20.26], [8.394, 7.804, 18.991], [5.127, 4.224, 22.63], [5.13, 2.967, 24.21], [10.527, 2.931, 20.742], [6.882, 4.261, 24.58], [8.421, 1.286, 15.975], [6.869, 6.575, 19.441], [10.216, 6.846, 18.931], [3.004, 8.161, 19.899], [8.63, 6.751, 22.818], [10.383, 0.383, 23.102], [6.881, 1.82, 24.632], [1.631, 8.218, 24.207], [6.881, 0.385, 23.104], [3.384, 7.068, 24.638], [10.38, 9.512, 24.577], [8.632, 1.502, 22.816], [9.026, 3.435, 16.273], [6.506, 2.677, 20.51], [1.634, 2.966, 24.208], [1.631, 4.222, 22.627], [0.2, 8.327, 17.597], [1.149, 3.303, 15.346], [9.943, 1.111, 14.6], [5.709, 5.238, 13.627], [7.137, 6.076, 14.536], [1.884, 1.189, 14.707], [8.855, 6.056, 15.61], [0.634, 9.067, 13.66], [2.024, 7.673, 14.892], [0.39, 2.316, 10.352], [3.23, 6.145, 13.977], [5.945, 4.724, 18.804], [10.177, 4.764, 15.324], [10.072, 6.143, 12.177], [9.131, 2.153, 13.138], [8.291, 6.136, 13.032], [6.609, 5.048, 16.091], [9.78, 7.954, 11.71], [9.615, 3.874, 13.594], [7.41, 10.14, 15.671], [8.636, 2.687, 19.052], [3.484, 5.452, 20.917], [1.277, -0.034, 18.765], [6.608, 7.837, 14.746], [2.139, 3.656, 17.02], [0.898, 1.985, 12.791], [3.323, 6.652, 18.554]]}, "run_times": ["melt and quench of 2 cells with the learned potential PET-MAD, 64 runs (171 atoms): 2,213 to 5,624 s each on 4 vCPUs (AMD EPYC, Intel Xeon).", "r²SCAN relaxation, 128 runs (171 atoms): 453 to 12,162 s each on 16 vCPUs (AMD EPYC, Intel Xeon).", "HSE06 single point, 4 runs (171 atoms): 829 to 1,451 s each on 16 vCPUs (Intel Xeon)."]}